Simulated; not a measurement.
{"guest": "H", "face": "RuAl(100)", "about": "H in place of Ru, from the face inwards. That bears on whether it gathers at the face of a growing film of RuAl, or is buried in it. The face was cut from the crystal with a = 2.99 Å, with Al outermost.", "method": "Plane-wave PAW DFT in VASP 6.6.1, with its usual datasets at 450 eV. rev-vdW-DF2 made the structures, from the proposals of the learned potential PET-MAD. RPBE, BEEF-vdW and r²SCAN+rVV10 are single points on those, with all lengths scaled to each one's own lattice. The face is an ideal one, in a small cell with no other defect, and energies are electronic unless they say otherwise. The slab is Al40Ru32, 11.8 Å thick with its lowest 24 atoms held, in a cell of 0.72 nm² by 25.5 Å. Its k-mesh is 3×3 for structures and 4×4 shifted for energies, which are extrapolated from a Gaussian smearing of 0.2 eV, and have a dipole correction. The slab's runs have no spin, and each state was tested for a magnet from one start in rev-vdW-DF2. Against rev-vdW-DF2's, lengths are +1.0% in RPBE, +0.6% in BEEF-vdW, -0.4% in r²SCAN+rVV10. The guest is counted from ½ H2, in the gas, and the atom that it replaces from solid Ru, which needn't be in equilibrium with this compound.", "search": "One Ru atom was replaced in each of 2 of its planes. At each site, PET-MAD relaxed 32 starts up to 1.5 Å off the site, and DFT the lowest one or two that stayed within 2.4 Å of it and left the other atoms on theirs. Any structure in which whole planes of the film had slid was set aside, even if lower, since these values are for the unfaulted film. The guest may be lower between the atoms, on top of the face, or where a neighbour has filled the site, none of which is sought here, and nor is any barrier.", "known_errors": ["Our check against measurements, mostly quoted ones, had only lone atoms in pure metals, with no halogen and only two on a lattice site. It added the interstitials' zero-point energies. For the deepest H's energy against the enthalpy of solution in the bulk, in 14 cases (H), rev-vdW-DF2 was off by a mean 0.11 eV (24% of their mean size), and by 21% in the changes between them, which met our mark. The first figure is 42% in RPBE, 52% in BEEF-vdW and 23% in r²SCAN+rVV10. For the face's state against the deepest, beside the enthalpy of segregation, in 15 cases (C, S, Si and H), rev-vdW-DF2 was off by a mean 0.29 eV (23% of their mean size), and by 56% in the changes between them, which missed our mark. The first figure is 25% in RPBE, 25% in BEEF-vdW and 30% in r²SCAN+rVV10. Those on a lattice site were off by 0.70 eV (50%) and 0.75 eV (79%), against measurements that we had marked beforehand as weak.", "In random samples, the differences between a case's states and tops moved by a mean 0.01 eV (1% of their mean size) and at most 0.10 eV, in 174 cases, with two more k-points each way in rev-vdW-DF2. Lone atoms' formation energies then moved by a mean 0.01 eV (1% of their mean size) and at most 0.14 eV, in 171 cases. The Bader charges' grid wasn't tested.", "Our DFT code, a second code with its own datasets, differed on the energies between states and tops by a mean 0.02 eV (1% of their mean size) and at most 0.14 eV, in 122 cases, and in r²SCAN+rVV10 by a mean 0.02 eV (1% of their mean size) and at most 0.15 eV, in 122 cases. It didn't repeat the formation energies.", "On lattice sites, a larger slab moved those differences in rev-vdW-DF2 by a mean 0.11 eV (13% of their mean size) and at most 0.53 eV, in 18 cases, and the formation energies by a mean 0.09 eV (5% of their mean size) and at most 0.59 eV, in 20 cases.", "Between the atoms, a larger slab moved those differences in rev-vdW-DF2 by a mean 0.08 eV (4% of their mean size) and at most 0.37 eV, in 9 cases, and the formation energies by a mean 0.05 eV (4% of their mean size) and at most 0.20 eV, in 9 cases.", "With three times the starts, on the same potential, 1 of 119 states and 1 of 15 tops were new or over 0.05 eV lower."], "sites": [{"site_under_the_outermost_atoms_Å": 1.3, "the_guest_lies": "at the side of the vacancy, whose own cost these energies include", "formation_energy_eV": {"rev-vdW-DF2": 1.34, "RPBE": 1.53, "BEEF-vdW": 1.71, "r²SCAN+rVV10": 1.61, "range": "0.37 eV, 24% of their mean size", "signs": "agree"}, "energy_over_that_at_4.3_Å_eV": {"rev-vdW-DF2": -0.06, "RPBE": 0.04, "BEEF-vdW": -0.01, "r²SCAN+rVV10": 0.07, "range": "0.13 eV, of values near zero", "signs": "differ"}, "in_rev-vdW-DF2": {"move_off_the_site_Å": 1.38, "height_over_the_clean_face's_outermost_atoms_Å": -2.64, "nearest_neighbours_Å": {"Ru": [1.65]}, "bader_charge_e": -0.44, "largest_move_of_a_film_atom_Å": 0.12, "it_and_its_neighbours_Å": "H 0.00 0.00 -2.64; Ru 0.00 0.00 -4.29"}}, {"site_under_the_outermost_atoms_Å": 4.3, "the_guest_lies": "at the side of the vacancy, whose own cost these energies include", "formation_energy_eV": {"rev-vdW-DF2": 1.4, "RPBE": 1.49, "BEEF-vdW": 1.72, "r²SCAN+rVV10": 1.54, "range": "0.32 eV, 21% of their mean size", "signs": "agree"}, "in_rev-vdW-DF2": {"move_off_the_site_Å": 1.29, "height_over_the_clean_face's_outermost_atoms_Å": -5.6, "nearest_neighbours_Å": {"Ru": [1.65]}, "bader_charge_e": -0.42, "largest_move_of_a_film_atom_Å": 0.04, "it_and_its_neighbours_Å": "H 0.00 0.00 -5.60; Ru 0.00 0.00 -7.25"}}], "run_times": ["rev-vdW-DF2 single points on a crystal at several volumes in VASP, 2 runs (2 atoms): 370 to 379 s each on 16 vCPUs (AMD EPYC).", "RPBE single points on a crystal at several volumes in VASP, 2 runs (2 atoms): 29 to 45 s each on 16 vCPUs (AMD EPYC).", "BEEF-vdW single points on a crystal at several volumes in VASP, 2 runs (2 atoms): 378 to 384 s each on 16 vCPUs (AMD EPYC).", "r²SCAN+rVV10 single points on a crystal at several volumes in VASP, 2 runs (2 atoms): 96 to 132 s each on 16 vCPUs (AMD EPYC).", "a search with the learned potential PET-MAD, 3 runs (72 atoms): 42 to 60 s each on 16 vCPUs (AMD EPYC).", "rev-vdW-DF2 relaxation of a slab in VASP, with the learned potential PET-MAD choosing the steps, 6 runs (72 atoms): 791 to 1,344 s each on 16 vCPUs (AMD EPYC, Intel Xeon).", "rev-vdW-DF2 single point on a slab in VASP, with Bader's charges by critic2, 3 runs (72 atoms): 734 to 1,087 s each on 16 vCPUs (AMD EPYC, Intel Xeon).", "RPBE, BEEF-vdW and r²SCAN+rVV10 single points on a slab in VASP, 3 runs (72 atoms): 2,734 to 3,159 s each on 16 vCPUs (Intel Xeon).", "rev-vdW-DF2 test for spin in VASP, 3 runs (72 atoms): 2,073 to 4,855 s each on 16 vCPUs (AMD EPYC).", "rev-vdW-DF2 relaxation of a molecule, and its single points in four functionals, in VASP (2 atoms): 132 s on 16 vCPUs (AMD EPYC)."]}